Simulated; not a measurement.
{"formula": "CuZr2S4", "space_group": "Fd-3m", "property": "surface energy and work function", "of": {"face": "(1 1 0)", "termination": "half a plane of ZrS2, with CuZrS2 at 1.83 Å beneath it as cut"}, "method": {"name": "r²SCAN on a slab", "program": "dft", "known_error": "In our r²SCAN tests, work functions were 0.2 eV too low on average and up to 0.7 (37 faces of 16 crystals), and five elements' mean surface energies within 21% of measurement; compounds' are untested."}, "notes": ["The surface stress is rough: in our test on one face of a metal, it went from 0.8 to 1.9 N/m with the mesh and the thickness.", "The cut leaves half of one plane on each side, and a face that ends in a whole plane can have very different values.", "The cut breaks 7.8 Zr–S (2.59 Å) and 5.2 Cu–S (2.28 Å) bonds per nm², for the two new faces together.", "The slab is bare and stoichiometric. A learned potential (PET-OMat) chose its cut and starting positions, from which r²SCAN relaxed it. A reconstruction may have been missed, and no other thickness was tried."], "structure": {"origin_choice": 2, "cell": {"a": 10.405}, "sites": [["Cu", "8a", 0.125, 0.125, 0.125], ["Zr", "16d", 0.5, 0.5, 0.5], ["S", "32e", 0.2514, 0.2514, 0.2514]], "relaxed_in": "r²SCAN", "starting_structure": "a calculated one from the Materials Project", "slab": {"atoms": 42, "thickness_A": 11.0, "surface_cell": {"a": 7.36, "b": 10.4, "gamma": 90.0}}}, "values": {"surface_energy_J_per_m2": 1.01, "work_function_eV": 3.95, "tensile_surface_stress_averaged_over_directions_N_per_m": -0.8, "outer_atoms_move_out_from_slab_middle_A": {"S": {"least": -0.04, "greatest": 0.14}, "Zr": -0.39}}, "ground_state": {"method": "r²SCAN", "program": "dft", "energy_above_hull_meV_per_atom": 0, "magnetic_order": "none"}, "notes_on_the_results": {"notes": ["Another cut of this face gives 1.01 J/m², as the mean of its two sides.", "Another cut of this face gives 0.99 J/m², as the mean of its two sides."]}, "run_times": {"this_property": ["The learned potential PET-OMat, first guess at the structure, which DFT may not use (14 atoms): 11 s on 4 vCPUs (AMD EPYC).", "The learned potential PET-OMat, screening and relaxations of candidate slabs, 3 runs (at most 112 atoms): from 86 s (1 face) to 6.1 min (8 faces) on 16 vCPUs (AMD EPYC), summing to 9.5 min.", "r²SCAN relaxation in a fixed cell, 7 runs (cell with vacuum): from 25 s (28 atoms, 25 k-points, 5 steps) to 92 s (42 atoms, 20 k-points, 7 steps) on 16 vCPUs (AMD EPYC), summing to 7.3 min.", "r²SCAN single point, 10 runs: from 26 s (28 atoms, 64 k-points, cell with vacuum) to 2.4 min (28 atoms, 440 k-points) on 16 vCPUs (AMD EPYC), summing to 11 min.", "r²SCAN single point, 2 runs (14 atoms): 73 s (704 k-points) and 86 s (832 k-points) on 4 vCPUs (AMD EPYC).", "Together these used 7.6 vCPU-hours.", "These runs were for 7 cuts of its faces together."]}}